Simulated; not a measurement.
{"formula": "FrAm2Cl8", "space_group": "C2/m", "property": "electric field gradients and quadrupole couplings", "method": {"name": "r²SCAN+rVV10", "program": "dft", "known_error": "In our tests on 74 crystals, none a known magnet or with a U, 83 quadrupole couplings lay typically 10% from the measured ones, but small ones can be far off, and in four salts with nearly degenerate d orbitals Fe's Mössbauer splittings were mostly 1.6 to 3 times too large."}, "notes": ["The gradients are for atoms at rest. Vzz is the tensor's principal value of largest size. A coupling is the size of eQVzz/h, for the isotope's tabulated quadrupole moment Q (Stone, IAEA, INDC(NDS)-0833, 2021). A site's number counts its element's sites in the structure's order.", "Spin–orbit coupling is left out, which can move the gradients at and beside Am. In our tests it moved some heavy elements' by next to nothing, and Bi's in Bi₂Se₃ by over half.", "We haven't compared a gradient at Fr with measurement, so the known error doesn't cover it.", "The gradients are those of the magnetic state, whose order, uneven filling of the orbitals or slight distortion can give a site a gradient or an asymmetry that the structure's symmetry forbids. Where it makes a site's atoms differ, the largest is given. An NQR line leaves out the hyperfine field of that order, which would split it.", "The remaining notes are on the crystal's structure and ground state.", "Nearly all the compounds of Am and Fr from which the hull is built are copies of like elements' compounds, so a missing competing phase is likelier than usual.", "A partly filled 5f shell has several states in r²SCAN, and a calculation can end in one that is up to 0.1 eV per atom above the lowest, with another gap and another ranking of the magnetic orders. In our tests against measurement, r²SCAN bound trivalent americium too weakly, by about 0.8 eV for each Am atom, and tetravalent by 0.4. So it can make americium divalent where it really isn't.", "The ground state's moments on americium are the spins alone, without the orbital moments that spin–orbit coupling brings. In trivalent americium, the usual kind, the orbital moment cancels the spin, so americium may really have no moment.", "r²SCAN+rVV10 can give a metal moments that are too large, or that the real one lacks, and can choose the wrong order."], "caution": "Some of these results are doubtful; see the notes after them.", "structure": {"cell": {"a": 8.492, "b": 13.056, "c": 5.4, "beta": 98.71}, "sites": [["Fr", "2a", 0, 0, 0], ["Am", "4h", 0, 0.3234, 0.5], ["Cl", "4g", 0, 0.2689, 0], ["Cl", "4i", 0.4106, 0, 0.2259], ["Cl", "8j", 0.1909, 0.1401, 0.565]], "relaxed_in": "r²SCAN+rVV10", "starting_structure": "a guess, made by putting other elements into another crystal's structure, with its cell estimated from like compounds, by learned potentials and a fit to DFT's volumes"}, "values": {"sites": {"Fr": {"Vzz_1e21_V_per_m2": 3.12, "asymmetry": 0.72}, "Am": {"Vzz_1e21_V_per_m2": null}, "Cl1": {"Vzz_1e21_V_per_m2": 8.87, "asymmetry": 0.14, "Vzz_axis": "at 15° to its shortest bond (to Am)", "isotope": "35Cl", "quadrupole_coupling_size_MHz": 17.5, "highest_NQR_line_MHz": 8.79}, "Cl2": {"Vzz_1e21_V_per_m2": -4.56, "asymmetry": 0.24, "Vzz_axis": "at 72° to its shortest bond (to Am)", "isotope": "35Cl", "quadrupole_coupling_size_MHz": 9.0, "highest_NQR_line_MHz": 4.54}, "Cl3": {"Vzz_1e21_V_per_m2": 5.89, "asymmetry": 0.96, "Vzz_axis": "at 28° to its shortest bond (to Am)", "isotope": "35Cl", "quadrupole_coupling_size_MHz": 11.6, "highest_NQR_line_MHz": 6.64}}}, "ground_state": {"method": "r²SCAN+rVV10", "program": "dft", "energy_above_hull_meV_per_atom": 20, "magnetic_order": "ferromagnetic"}, "notes_on_the_results": {"notes": ["In 10²¹ V/m², Vzz comes out as +15.6 (asymmetry 0.44) at Am. That isn't given as a value, since the f shell may be partly filled, and this calculation can't be relied on for which of its orbitals are filled.", "By Löwdin's projections, Cl1's p orbital along the axis of Vzz holds 1.70 electrons, and the two across it 1.85 each on average; Cl2's p orbital along the axis of Vzz holds 1.83 electrons, and the two across it 1.74 each on average; Cl3's p orbital along the axis of Vzz holds 1.72 electrons, and the two across it 1.83 each on average. These counts move charge from anions to cations, so they compare only between sites with like neighbours, and to about 0.03 electron. In our tests an imbalance of under 0.2 electron followed the gradient poorly.", "At Fr, a coarser mesh of k-points may change the gradient by up to a quarter, or by 0.04 × 10²¹ V/m² where it is small.", "Where the asymmetry is near 1, Vzz's sign and axis say little.", "The remaining notes are on the crystal's structure and ground state.", "The ground state's Fermi level lies about 0.2 eV below a gap of about 0.3 eV, with 1 hole between them for every 11 atoms. r²SCAN puts the filled 5f levels of americium too high and the empty ones too low, which can close a gap, and then makes its magnetic order unreliable. Such salts are usually insulators, so the real crystal may well have a gap.", "Spin–orbit coupling takes the ground state's density of states at the Fermi level from 0.64 to 0.85 per eV per atom. So large a change may come from a sharp peak, and is then unreliable."]}, "run_times": {"this_property": ["r²SCAN+rVV10 single point with electric field gradients, 2 runs (11 atoms, spin-polarised): 73 s (324 k-points) and 3.9 min (648 k-points) on 16 vCPUs.", "r²SCAN+rVV10 single point (11 atoms, 324 k-points, spin-polarised): 2.0 min on 16 vCPUs (Intel Xeon).", "Together these used 1.9 vCPU-hours."]}}